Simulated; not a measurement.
{"material": "amorphous Al₀.₈Y₀.₂O₁.₅ on GaSb", "family": "amorphous insulators on silicon, germanium and other cubic channels", "design": {"channel": "GaSb", "host": "Al", "guest": "Y", "share": 0.2, "nitrogen": 0}, "what": "one cell of amorphous Al₀.₈Y₀.₂O₁.₅", "formula": "Al37Y9O69", "method": "Quenched from the melt with the learned potential PET-MAD, which also gave the vibrations, and relaxed with its cell in r²SCAN (our DFT code). The gap with vibrations is from one snapshot, so its difference from the gap at rest is noisy. A gap is at Γ. It passes over one filled level for every 20 anions, and up to as many empty ones that are spread over fewer than ten atoms. Our DFT code is version 0.2.0, and VASP is version 6.6.1, in our patched build r10. PET-MAD gives forces in two ways, as the gradient of its energy and by a quicker direct prediction, which needn't agree with it. This cell was quenched with the gradient, and the glasses in the method's own check against measurements with the direct forces. The optical permittivity is from r²SCAN in VASP.", "check_against_measurements": {"summary": "This method failed its check, against internal photoemission from one group on 12 channels and photoemission from seven groups on silicon. Between channels, a change in the insulator's conduction edge over the channel's valence edge was 0.68 eV off (root mean square), where 0.5 was allowed and predicting no change gives 0.70. A change of insulator was 0.69 eV off for electrons, against 0.64, and 0.87 for holes, against 0.92. Without silica, both were about twice as far off as predicting no change. Against internal photoemission, the conduction edges of insulators other than silica lay 0.5 eV too low on silicon, on average, and 0.5 eV too high on germanium. Barriers for holes were 0.7 eV too high on average, and Al₂O₃'s and HfO₂'s on silicon 0.9 to 2.3 eV too high. Nine of the alloy channels weren't compared, SiGe among them. The channel's gap, which the barrier for electrons subtracts, is unchecked, as are the density, the permittivity and the bonds.", "properties": {}}, "caveats": ["By our own rule, a cell is partly crystallised if its cations' strongest Bragg peak is over half a perfect crystal's. Glassy ones have 0.15 to 0.4 of it, and some lie between.", "The hybrid's gaps of these glasses can miss those of real films by about 2 eV either way. Silica's is 9.9 eV against a measured 8.9 (Afanas'ev and Stesmans, 2000)."], "quench_ps": 13.8, "partly_crystallised": false, "density_g_cm3": 3.559, "optical_permittivity_zz": 3.006, "gap_ev": {"r2scan": 4.407, "hse06": 5.433, "dielectric_dependent_pbe0": 6.976, "dielectric_dependent_pbe0_with_vibrations": 6.705}, "cations": {"Al": {"anions_around": 4.378, "median_bond_angstrom": 1.786}, "Y": {"anions_around": 7.333, "median_bond_angstrom": 2.353}}, "largest_force_left_ev_angstrom": 0.025, "structure_from_learned_potential": {"lattice_angstrom": [[11.066, 0.0, 0.0], [0.0, 11.066, 0.0], [0.0, 0.0, 11.066]], "sites_fractional": [["O", 0.3622, 0.4169, 0.4953], ["Al", 0.4797, 0.7028, 0.6483], ["O", 0.5574, 0.1857, 0.4517], ["O", 0.5482, 0.4205, 0.8709], ["Al", 0.8984, 0.4555, 0.195], ["O", 0.5156, 0.665, 0.9447], ["Y", 0.7424, 0.2213, 0.0736], ["Y", 0.1656, 0.4195, 0.4629], ["Al", 0.5467, 0.0604, 0.0352], ["O", 0.9962, 0.2791, 0.6456], ["O", 0.7903, 0.2367, 0.5111], ["Al", 0.8485, 0.5431, 0.7737], ["O", 0.845, 0.1361, 0.2807], ["Al", 0.4703, 0.3177, 0.9625], ["O", 0.9798, 0.9545, 0.0957], ["Y", 0.7785, 0.9484, 0.2128], ["Al", 0.5377, 0.9773, 0.7183], ["Al", 0.0744, 0.3707, 0.7512], ["O", 0.2117, 0.3529, 0.107], ["Al", 0.3348, 0.8831, 0.0843], ["O", 0.5092, 0.6121, 0.5105], ["O", 0.2395, 0.0859, 0.7007], ["O", 0.4512, 0.7974, 0.1547], ["O", 0.1225, 0.6091, 0.1225], ["O", 0.9219, 0.8861, 0.3339], ["Al", 0.0023, 0.7806, 0.7616], ["O", 0.8042, 0.8464, 0.8415], ["O", 0.323, 0.1898, 0.4685], ["Al", 0.0196, 0.0088, 0.949], ["O", 0.6746, 0.0565, 0.7474], ["O", 0.2436, 0.6122, 0.5319], ["Al", 0.2499, 0.7758, 0.4868], ["O", 0.3689, 0.7369, 0.3753], ["O", 0.972, 0.4838, 0.5084], ["O", 0.987, 0.368, 0.2937], ["O", 0.1041, 0.7687, 0.4077], ["O", 0.1859, 0.4366, 0.6697], ["Al", 0.4852, 0.8249, 0.3097], ["Al", 0.3605, 0.1469, 0.7921], ["O", 0.6481, 0.8025, 0.2937], ["O", 0.5832, 0.3749, 0.5806], ["Al", 0.6565, 0.3154, 0.4477], ["Al", 0.9413, 0.3435, 0.9522], ["O", 0.5558, 0.3601, 0.3307], ["Al", 0.1193, 0.0247, 0.1552], ["Al", 0.3709, 0.5699, 0.4342], ["Y", 0.4474, 0.1874, 0.2748], ["O", 0.1431, 0.7244, 0.7175], ["O", 0.6063, 0.1121, 0.1806], ["O", 0.0818, 0.2815, 0.8832], ["O", 0.36, 0.5657, 0.0718], ["Al", 0.0624, 0.5767, 0.9707], ["O", 0.907, 0.0756, 0.8585], ["O", 0.3555, 0.805, 0.6101], ["Al", 0.3378, 0.6364, 0.9205], ["Al", 0.4372, 0.2902, 0.5494], ["O", 0.5794, 0.8308, 0.6836], ["O", 0.7195, 0.9905, 0.469], ["O", 0.9629, 0.8816, 0.6225], ["O", 0.753, 0.6596, 0.5027], ["Al", 0.5991, 0.4272, 0.1996], ["Al", 0.2389, 0.5007, 0.1576], ["O", 0.1492, 0.09, 0.0092], ["Al", 0.6014, 0.5689, 0.8555], ["Al", 0.303, 0.0538, 0.5467], ["O", 0.7486, 0.4477, 0.4442], ["O", 0.1984, 0.5602, 0.8856], ["O", 0.374, 0.633, 0.7599], ["O", 0.2718, 0.5102, 0.3115], ["Y", 0.6527, 0.2793, 0.7583], ["O", 0.46, 0.0177, 0.5854], ["Y", 0.2671, 0.871, 0.7751], ["O", 0.6016, 0.5872, 0.1854], ["Al", 0.1916, 0.2475, 0.9953], ["Al", 0.0272, 0.9058, 0.465], ["O", 0.4291, 0.0051, 0.8303], ["Y", 0.0483, 0.7665, 0.221], ["O", 0.9542, 0.4754, 0.048], ["O", 0.893, 0.6746, 0.7044], ["O", 0.9776, 0.4704, 0.8311], ["Al", 0.4868, 0.6554, 0.0981], ["O", 0.5686, 0.1914, 0.9423], ["Al", 0.8254, 0.7304, 0.9505], ["Al", 0.6442, 0.5325, 0.5615], ["O", 0.7856, 0.4326, 0.6786], ["Al", 0.7268, 0.6826, 0.2264], ["O", 0.7, 0.0042, 0.0075], ["Al", 0.7679, 0.9982, 0.8631], ["O", 0.7949, 0.3048, 0.9016], ["O", 0.9412, 0.238, 0.0812], ["O", 0.4528, 0.2324, 0.6999], ["O", 0.7559, 0.5929, 0.8992], ["Al", 0.9812, 0.2199, 0.2367], ["O", 0.474, 0.9783, 0.3483], ["O", 0.3315, 0.247, 0.9148], ["Al", 0.8351, 0.0999, 0.4395], ["O", 0.7967, 0.7597, 0.105], ["O", 0.1103, 0.1357, 0.2594], ["O", 0.9823, 0.7096, 0.9257], ["O", 0.7513, 0.394, 0.1705], ["Y", 0.7683, 0.809, 0.623], ["O", 0.2031, 0.8928, 0.1743], ["O", 0.8623, 0.5988, 0.2763], ["Al", 0.2268, 0.5893, 0.6991], ["O", 0.3049, 0.7944, 0.9545], ["O", 0.6149, 0.6072, 0.704], ["Al", 0.8573, 0.5641, 0.4358], ["O", 0.4009, 0.0278, 0.0834], ["O", 0.1931, 0.9431, 0.5102], ["O", 0.0765, 0.9213, 0.8284], ["Al", 0.8798, 0.3622, 0.5659], ["O", 0.9786, 0.0651, 0.4918], ["Y", 0.0281, 0.076, 0.6815], ["Al", 0.5652, 0.0292, 0.4662], ["O", 0.496, 0.3423, 0.1145]]}, "structure_after_r2scan": {"lattice_angstrom": [[10.954, -0.112, 0.005], [-0.112, 11.154, -0.05], [0.005, -0.05, 11.085]], "sites_fractional": [["O", 0.3598, 0.4153, 0.493], ["Al", 0.4797, 0.7023, 0.6482], ["O", 0.5588, 0.1856, 0.4488], ["O", 0.5478, 0.4197, 0.8702], ["Al", 0.9002, 0.4556, 0.1959], ["O", 0.5174, 0.6643, 0.9458], ["Y", 0.7443, 0.2205, 0.0748], ["Y", 0.1621, 0.422, 0.4609], ["Al", 0.5452, 0.0632, 0.0372], ["O", 0.9923, 0.2801, 0.6465], ["O", 0.7918, 0.2388, 0.5077], ["Al", 0.8491, 0.5432, 0.7759], ["O", 0.8514, 0.1364, 0.2803], ["Al", 0.4695, 0.3175, 0.963], ["O", 0.977, 0.9562, 0.0962], ["Y", 0.7824, 0.9475, 0.2145], ["Al", 0.5379, 0.9771, 0.7154], ["Al", 0.0737, 0.3717, 0.7514], ["O", 0.2066, 0.3554, 0.1038], ["Al", 0.3346, 0.88, 0.0847], ["O", 0.5091, 0.6108, 0.5116], ["O", 0.238, 0.0844, 0.6974], ["O", 0.4502, 0.7951, 0.1549], ["O", 0.1232, 0.6106, 0.1229], ["O", 0.9258, 0.8876, 0.3339], ["Al", 0.0033, 0.7803, 0.7625], ["O", 0.802, 0.8459, 0.8455], ["O", 0.3247, 0.1865, 0.4671], ["Al", 0.018, 0.0062, 0.9493], ["O", 0.6759, 0.0565, 0.7482], ["O", 0.2433, 0.6104, 0.5316], ["Al", 0.2492, 0.7723, 0.4869], ["O", 0.3697, 0.7341, 0.376], ["O", 0.9727, 0.4865, 0.512], ["O", 0.9913, 0.3709, 0.2938], ["O", 0.0998, 0.7636, 0.4108], ["O", 0.1854, 0.4375, 0.6688], ["Al", 0.4854, 0.824, 0.3095], ["Al", 0.3595, 0.146, 0.7907], ["O", 0.649, 0.801, 0.2947], ["O", 0.5823, 0.3748, 0.5793], ["Al", 0.6568, 0.3155, 0.4461], ["Al", 0.9418, 0.3453, 0.9524], ["O", 0.555, 0.3612, 0.3312], ["Al", 0.1203, 0.0248, 0.1543], ["Al", 0.3709, 0.5685, 0.4338], ["Y", 0.4445, 0.1888, 0.276], ["O", 0.1426, 0.7235, 0.7155], ["O", 0.6038, 0.119, 0.1811], ["O", 0.0805, 0.282, 0.881], ["O", 0.3587, 0.5666, 0.0705], ["Al", 0.0617, 0.579, 0.9712], ["O", 0.9068, 0.0736, 0.8602], ["O", 0.3555, 0.8028, 0.6105], ["Al", 0.3387, 0.6373, 0.9203], ["Al", 0.4345, 0.2917, 0.5491], ["O", 0.5793, 0.831, 0.6843], ["O", 0.7211, 0.9936, 0.464], ["O", 0.9634, 0.8815, 0.624], ["O", 0.7541, 0.6595, 0.5016], ["Al", 0.5978, 0.4265, 0.1997], ["Al", 0.2371, 0.5012, 0.1565], ["O", 0.1477, 0.0909, 0.0083], ["Al", 0.6004, 0.5683, 0.855], ["Al", 0.3045, 0.0521, 0.5446], ["O", 0.7501, 0.4484, 0.4466], ["O", 0.197, 0.5626, 0.8844], ["O", 0.3753, 0.6325, 0.7596], ["O", 0.2709, 0.51, 0.3102], ["Y", 0.6524, 0.2787, 0.7587], ["O", 0.4624, 0.0166, 0.5823], ["Y", 0.2681, 0.8703, 0.7749], ["O", 0.6018, 0.5857, 0.1864], ["Al", 0.1889, 0.2478, 0.9938], ["Al", 0.029, 0.9052, 0.4666], ["O", 0.4275, 0.0062, 0.8258], ["Y", 0.0477, 0.7645, 0.2229], ["O", 0.9533, 0.4769, 0.0484], ["O", 0.8918, 0.6744, 0.7063], ["O", 0.9778, 0.4708, 0.832], ["Al", 0.4883, 0.6545, 0.099], ["O", 0.5667, 0.1925, 0.9435], ["Al", 0.825, 0.731, 0.9525], ["Al", 0.6436, 0.5318, 0.5619], ["O", 0.7841, 0.4329, 0.6808], ["Al", 0.7284, 0.6818, 0.2298], ["O", 0.6969, 0.0052, 0.0095], ["Al", 0.7652, 0.9968, 0.8653], ["O", 0.7951, 0.3025, 0.9019], ["O", 0.9443, 0.243, 0.0818], ["O", 0.4513, 0.2322, 0.6981], ["O", 0.7559, 0.5923, 0.9006], ["Al", 0.9877, 0.2233, 0.235], ["O", 0.474, 0.9761, 0.3455], ["O", 0.33, 0.2454, 0.9136], ["Al", 0.8393, 0.1028, 0.4388], ["O", 0.7988, 0.7582, 0.1081], ["O", 0.1159, 0.1386, 0.2562], ["O", 0.9827, 0.7101, 0.9264], ["O", 0.7512, 0.3933, 0.1727], ["Y", 0.7687, 0.8055, 0.6255], ["O", 0.201, 0.8928, 0.1733], ["O", 0.8647, 0.5986, 0.2775], ["Al", 0.2254, 0.5894, 0.6995], ["O", 0.3056, 0.7937, 0.9531], ["O", 0.6163, 0.6084, 0.7042], ["Al", 0.8599, 0.5655, 0.4374], ["O", 0.3989, 0.0246, 0.0816], ["O", 0.1967, 0.9388, 0.5047], ["O", 0.0768, 0.9204, 0.8292], ["Al", 0.8784, 0.3646, 0.5672], ["O", 0.981, 0.0644, 0.4951], ["Y", 0.0259, 0.0777, 0.685], ["Al", 0.5666, 0.031, 0.4617], ["O", 0.4906, 0.3444, 0.1148]]}, "run_times": ["r²SCAN and HSE06 on the channel's crystal in our DFT code (8 atoms): 64 s on 16 vCPUs (AMD EPYC).", "melt and quench of the insulator on the channel with PET-MAD, 10 runs (275 atoms): 1,035 to 1,740 s each on 16 vCPUs (AMD EPYC, Intel Xeon).", "r²SCAN relaxation of the stack in our DFT code, 10 runs (275 atoms): 276 to 1,028 s each on 16 vCPUs (AMD EPYC, Intel Xeon).", "melt, quench and vibrations of the glass with PET-MAD, on its energy's gradient, 6 runs (115 atoms): 5,129 to 5,191 s each on 4 vCPUs (AMD EPYC).", "r²SCAN relaxation of the glass in our DFT code, 6 runs (115 atoms): 86 to 581 s each on 16 vCPUs (AMD EPYC, Intel Xeon).", "levels of the glass in our DFT code, once with HSE06 and twice with dielectric-dependent PBE0, 6 runs (115 atoms): 126 to 533 s each on 16 vCPUs (AMD EPYC, Intel Xeon)."]}